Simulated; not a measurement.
{"formula": "Yb4As3", "space_group": "I-43d", "property": "optical response and colour of a metal", "method": {"name": "r²SCAN", "program": "dft", "known_error": "In our tests on 21 metals, its reflectance near 633 nm missed the measured one by 4 percentage points in the median, but by 19 to 28 in copper, TiN and AuAl₂, and in an earlier test by 38 in VN."}, "notes": ["The spectrum is that of independent particles, without local fields or spin–orbit coupling. The free electrons' damping isn't calculated, but taken as 0.1 eV. The transitions between bands are smeared by 0.1 eV, and their lifetimes, which would smooth peaks and dips, are left out.", "A reflectance is a flat surface's at normal incidence, and the colour is that of its mirror reflection in daylight. They and ε are means over polarisations. The film is free-standing and has that mean ε, and the sunlight is AM1.5G. The sphere is far smaller than the wavelength, and a value for a range is a mean over photon energy. The dip is the lowest clear local minimum from 390 to 750 nm, and its place is only rough.", "The lowest plasmon is taken as the first energy at which ε₁ rises through zero with an ε₂ under 2, or under 5 if that zero is sharp. The strongest peak of energy loss can lie far higher. Over 8 eV ε₁ often grazes zero, so the plasmon can be many eV wide, and another zero could have counted. Its energy hasn't been tested against measurement.", "The remaining notes are on the crystal's structure and ground state.", "r²SCAN binds trivalent Yb too weakly, by about 0.6 eV for each Yb atom beyond its usual error, and divalent YbCl₂ by 0.4, in our tests against measurement."], "caution": "Some of these results are doubtful; see the notes after them.", "structure": {"cell": {"a": 8.755}, "sites": [["Yb", "16c", 0.0676, 0.0676, 0.0676], ["As", "12a", 0.375, 0, 0.25]], "relaxed_in": "r²SCAN", "starting_structure": "a measured one from the Crystallography Open Database"}, "values": {"unscreened_plasma_energy_of_free_electrons_eV": 0.65, "polarisation_of_plasmon_and_onset": "in the direction in which the crystal conducts best", "lowest_plasmon_eV": 15.39, "interband_onset_eV": null, "reflectance_percent": {"450 nm": 39, "550 nm": 26, "633 nm": 31, "650 nm": 33}, "permittivity_at_633_nm": {"ε1": 4.8, "ε2": 7.4}, "dip_in_reflectance": {"wavelength_nm": 580, "reflectance_percent": 24}, "interband_ε2": {"0.5 eV": 2.9, "0.75 eV": 0.53, "1 eV": 3.4, "1.25 eV": 9.4, "1.5 eV": 16, "2 eV": 6.6, "3 eV": 16, "5 eV": 7.6}, "colour_CIELAB": {"L*": 60, "a*": 6, "b*": -15, "C*": 17}, "sunlight_absorbed_by_an_opaque_piece_percent": 63, "daylight_through_a_10_nm_film_percent": 58, "absorption_of_a_small_sphere_in_water_um2_per_um3": {"400 to 700 nm": 8.4, "700 to 1350 nm": 3.9}, "mean_interband_ε2_from_800_to_2500_nm": 6.2}, "ground_state": {"method": "r²SCAN", "program": "dft", "energy_above_hull_meV_per_atom": 0, "magnetic_order": "ferromagnetic", "kind_of_order_is_decided_in_this_method": false}, "notes_on_the_results": {"notes": ["The plasmon is given for light polarised in the direction in which the crystal conducts best. That polarisation's ε₁ first rises through zero at 0.22 eV, but with an ε₂ of 22 that is too damped to count as a plasmon. The lowest zero that is sharp, or has little loss, is the plasmon at 15.39 eV.", "Up to 8 eV, the mean ε₂ of the transitions between bands has local peaks of 16 at 1.5 eV, 16 at 3.0 eV and 11 at 5.5 eV. For light polarised in the direction in which the crystal conducts best, the ε₂ of the transitions between bands is already over 1 at 0.3 eV, the lowest energy that is looked at, so no onset is given. But it falls under 1 higher up. Counting only energies below 5 eV, it stays there longest from 0.66 eV, and that stretch ends at 0.87 eV. A clear window, in which it stays under 1 just above the plasmon, is looked for only where the plasmon lies under 5 eV.", "Between 0.5 and 5 eV, a small sphere of it in water absorbs with its most prominent peak at 1.96 eV, where its cross-section for each volume is 13 μm² per μm³ and ε is 4.6 + 7.4i for the polarisation that absorbs most. By 5 eV that cross-section has risen further, to 42. The sphere's plasmon needs ε₁ near −3.5 and a small ε₂.", "These are the figures of the magnetic order that is given, and can change much with that order. The plasma energy and colour can be far off if the moments are false. Correlation, which makes the electrons of a narrow f band heavier, is left out, so the real plasma energies are probably lower. Its magnetic order, with its orbitals, has less symmetry than the structure, and so adds to any difference between polarisations. Domains, or warmth, would average that part out. r²SCAN misplaces the f levels of Yb, so the transitions from or to them are unreliable.", "The remaining notes are on the crystal's structure and ground state.", "The crystal's relaxation began in space group R3c with 14 atoms in the primitive cell, and ended within 0.03 Å of the higher symmetry of space group I-43d.", "The magnetic order is undecided, since the lowest states are too close to rank with confidence. DFT often gives a metal weak moments that the real one lacks, so this one's may not be real.", "r²SCAN puts ytterbium's filled 4f states too high, which often closes a gap, and then makes its magnetic order unreliable. In that functional the crystal's electrons nearly fill whole bands, so the real one may well be a semiconductor.", "Spin–orbit coupling takes the ground state's density of states at the Fermi level from 2.10 to 5.51 per eV per atom. So large a change may come from a sharp peak, and is then unreliable.", "Spin–orbit coupling takes the ground state's largest spin moment from 0.24 to 0.13 μB.", "Its moment on Yb probably comes from its 4f states lying too high, since divalent Yb has none."]}, "run_times": {"this_property": ["r²SCAN single point with independent-particle optics, with its SCF unconverged (14 atoms, 256 k-points, 134 empty bands, spin-polarised): 13 min on 16 vCPUs (Intel Xeon).", "r²SCAN single point with independent-particle optics (14 atoms, 256 k-points, 134 empty bands, k·p interpolation between the k-points, spin-polarised): 52 min on 32 vCPUs (Intel Xeon).", "Together these used 32 vCPU-hours."]}}